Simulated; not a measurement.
{"formula": "MnNi5", "space_group": "Cmmm", "property": "plasma frequency and Fermi velocity", "method": {"name": "r²SCAN", "program": "The DFT code and BoltzTraP2 26.3.1", "known_error": "In our tests on 28 metals, its plasma frequencies missed the measured ones by 13% in the median and were mostly too high, most of all in the magnets Fe and FeSn, at 1.7 and 2.6 times the measured."}, "notes": ["BoltzTraP2 interpolated the bands from 3284 irreducible k-points. The sums over the Fermi surface are at 300 K, without spin–orbit coupling. The plasma frequency is Drude's, unscreened. All electrons are taken to have one mean free path λ, which isn't calculated. Correlations that make electrons heavier are left out.", "These are the figures of the magnetic order that is given, and can change much with that order.", "The remaining notes are on the crystal's structure and ground state.", "r²SCAN can give a metal moments that are too large, or that the real one lacks, and can choose the wrong order."], "values": {"plasma_frequency_eV": 5.39, "rms_fermi_velocity_1e5_m_per_s": 4.43, "resistivity_times_mean_free_path_1e-16_ohm_m2": 9.65, "lowest_plasma_frequency_eV": 5.2, "highest_plasma_frequency_eV": 5.67, "resistivity_times_mean_free_path_along_best_axis_1e-16_ohm_m2": 8.81, "resistivity_times_mean_free_path_along_worst_axis_1e-16_ohm_m2": 11.0, "spin_polarisation_of_current_percent": 63}, "structure": {"cell": {"a": 3.525, "b": 10.567, "c": 3.529}, "sites": [["Mn", "2a", 0, 0, 0], ["Ni", "2c", 0.5, 0, 0.5], ["Ni", "4i", 0, 0.332, 0], ["Ni", "4j", 0, 0.1701, 0.5]], "relaxed_in": "r²SCAN", "starting_structure": "a calculated one from the Alexandria database"}, "ground_state": {"method": "r²SCAN", "program": "dft", "energy_above_hull_meV_per_atom": 7, "magnetic_order": "ferromagnetic"}, "notes_on_the_results": {"notes": ["The plasma frequency is 5.67 eV along a, 5.28 along b and 5.20 along c, with a root mean square of 5.39.", "The resistivity times λ is 8.81 × 10⁻¹⁶ Ω m² along a, 9.39 along c and 11.0 along b, with a harmonic mean of 9.65.", "The mean plasma frequency is 4.86 eV for the majority spin and 2.32 eV for the minority spin, which add in squares. In these sums the two spins have 0.16 and 0.46 states per eV and atom, with root-mean-square velocities of 7.82 and 2.22 × 10⁵ m/s. With one relaxation time, the current's spin polarisation is 63%, in favour of the majority spin."]}, "run_times": {"this_property": ["r²SCAN single point with band energies, 14 runs (6 atoms, 1,344 k-points, spin-polarised): from 11 s (bands at 420 k-points) to 20 s (bands at 547 k-points) on 16 vCPUs (AMD EPYC), summing to 3.8 min.", "BoltzTraP2, band interpolation and Boltzmann transport, 3 runs (6 atoms): from 20 s (13 bands, 216 irreducible k-points) to 61 s (13 bands, 1,260 irreducible k-points) on 4 vCPUs, summing to 2.4 min.", "BoltzTraP2, band interpolation and Boltzmann transport (6 atoms, 13 bands, 3,284 irreducible k-points): 54 s on 32 vCPUs (Intel Xeon).", "Together these used 99 vCPU-minutes."]}}